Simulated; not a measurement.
{"formula": "BaMg3Zn2", "space_group": "P6/mmm", "property": "plasma frequency and Fermi velocity", "method": {"name": "r²SCAN", "program": "The DFT code and BoltzTraP2 26.3.1", "known_error": "In our tests on 28 metals, its plasma frequencies missed the measured ones by 13% in the median and were mostly too high, most of all in the magnets Fe and FeSn, at 1.7 and 2.6 times the measured."}, "notes": ["BoltzTraP2 interpolated the bands from 315 irreducible k-points. The sums over the Fermi surface are at 300 K, without spin–orbit coupling. The plasma frequency is Drude's, unscreened. All electrons are taken to have one mean free path λ, which isn't calculated. Correlations that make electrons heavier are left out."], "structure": {"cell": {"a": 10.539, "c": 4.68}, "sites": [["Ba", "1a", 0, 0, 0], ["Ba", "2d", "1/3", "2/3", 0.5], ["Mg", "3f", 0.5, 0, 0], ["Mg", "6k", 0.2997, 0, 0.5], ["Zn", "6l", 0.1885, 0.377, 0]], "relaxed_in": "r²SCAN", "starting_structure": "a calculated one from the Alexandria database"}, "values": {"plasma_frequency_eV": 3.31, "rms_fermi_velocity_1e5_m_per_s": 4.79, "resistivity_times_mean_free_path_1e-16_ohm_m2": 23.8, "lowest_plasma_frequency_eV": 2.72, "highest_plasma_frequency_eV": 4.24, "resistivity_times_mean_free_path_along_best_axis_1e-16_ohm_m2": 15.2, "resistivity_times_mean_free_path_along_worst_axis_1e-16_ohm_m2": 33.3}, "ground_state": {"method": "r²SCAN", "program": "dft", "energy_above_hull_meV_per_atom": 13, "magnetic_order": "none"}, "notes_on_the_results": {"notes": ["The plasma frequency is 2.72 eV in the ab plane and 4.24 along c, with a root mean square of 3.31. On their own k-mesh, these sums have 0.46 states per eV and atom at the Fermi level.", "The resistivity times λ is 33.3 × 10⁻¹⁶ Ω m² in the ab plane and 15.2 along c, with a harmonic mean of 23.8."]}, "run_times": {"this_property": ["r²SCAN single point with band energies, 7 runs (18 atoms, 144 k-points): from 11 s (bands at 30 k-points) to 39 s (bands at 320 k-points) on 16 vCPUs, summing to 2.9 min.", "BoltzTraP2, band interpolation and Boltzmann transport, 4 runs (18 atoms, 13 bands): from 3 s (30 irreducible k-points) to 5 s (315 irreducible k-points) on 4 vCPUs (Intel Xeon), summing to 16 s.", "Together these used 47 vCPU-minutes."]}}